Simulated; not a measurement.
{"step": "cyclo[CH(SiH2)CHCHCHCH]* → (Cp)* + SiH2*", "abbreviations": {"Cp": "cyclopentadienyl, C5H5"}, "face": "hexagonal MoSi₂(10-11)", "about": "Part of a network of reactions for the thermal atomic layer deposition of MoSi2 on itself. The slab was cut from the crystal at rev-vdW-DF2's lattice (a = 4.612, c = 6.600 Å), and is 6.8 Å thick, with its lowest 45% of atoms held and Si outermost. In rev-vdW-DF2 it had the lowest surface energy, by only 0.7%, of 24 endings of 6 low-index faces that aren't polar, each in its smallest cell, at chemical potentials midway between those of the film's equilibria with its two neighbouring solids. In rev-vdW-DF2's tests of this slab with Cl, CO and an adatom, a finer k-mesh than the energies' moved an energy of adsorption by up to 0.02 eV (1.5%), a wider cell (where the site was the same) by 0.02 eV (1.3%), and more held layers by 0.03 eV (2.0%), where the percentages are of those energies' mean size. The solid MoSi2 of a cycle's reactions is the usual form, against which this one's static energy is +0.028 eV an atom in rev-vdW-DF2. The film is taken to be this form of the crystal, though it may grow in another, or be amorphous.", "method": "Plane-wave PAW DFT in our DFT code. rev-vdW-DF2 made the structures and vibrations, from starts that learned potentials proposed, and r²SCAN+rVV10, optB88-vdW and RPBE are single points on those structures. optB88-vdW is close kin to rev-vdW-DF2, so their agreement shows little, and RPBE has no dispersion, so it binds large fragments too weakly. A star marks what is adsorbed. Each fragment is alone in its cell on a clean face, where a film that grows is crowded and rough. Energies are electronic, with no zero-point energy unless they say so. The slab is Mo18Si42, with its lowest 27 atoms held, in a cell of 1.07 nm² by 25 Å, with a dipole correction. Its k-mesh is 2×2 shifted for structures and 3×3 for energies, which are extrapolated from a Gaussian smearing of 0.2 eV. Each energy had a search for lower electronic states. rev-vdW-DF2's also tested for a magnet, and the other methods have spin only where it found one. Wavenumbers are with the slab held still, so by the reduced mass the stretch of a bond to one of its atoms is too low, by up to about half where that atom is much the lighter. Reactants and products are each at their lowest found, and apart, from runs that aren't among those timed here. Atoms count as bonded within 1.22 times the sum of their covalent radii plus 0.1 Å, and hollows of different stacking aren't told apart.", "search": "The learned potential PET-MAD began 18 scans and 40 guesses with the bonds half made, and refined the lowest, which it also tried at 24 other places. Another learned potential climbed from 32 copies of the lowest tops. DFT tried 3 of the lowest paths, and a lower one may exist. Moves between sites and conformers are taken to be faster than the step. One calculator jumped between all these structures, which is the likely cause of any warning on its trajectory's energy.", "known_errors": ["Against 15 barriers of small molecules on Ru, Rh, Ir and NiAl, derived from measurements (three are those of functionals that match molecular beams, one of them RPBE), the mean absolute error was 0.41 eV (46% of the mean size) in rev-vdW-DF2, 0.50 (55%) in r²SCAN+rVV10, 0.35 (39%) in optB88-vdW and 0.16 (18%) in RPBE. On average rev-vdW-DF2 put the 7 from the gas 0.56 eV (77%) too low, the 5 splittings on the surface 0.29 eV (31%) too low and the 3 recombinations 0.28 eV (22%) too high. In rev-vdW-DF2, 29 differences between them of over 0.2 eV (0.87 on average) were 58% off, and 86% had the right sign. So rev-vdW-DF2 missed our pass mark (0.2 eV and 25%, with differences under 50% off and 85% right in sign). RPBE met it. Trends between faces are barely tested. No measured case had a halogen, a precursor or a large ligand, or was on Mo or a silicide.", "A random 162 steps were searched again on PET-MAD alone, about three times as hard and from another seed. In rev-vdW-DF2 its top was over 0.1 eV lower (about 14% of a typical barrier) in 24, and that much higher in 11. Only 10 of the lower ones were converged saddles that lead to the products, and those were at most 0.5 eV lower.", "As a test of the program alone, VASP made r²SCAN+rVV10 single points on the same structures for 1099 steps of smaller fragments without spin. Its barriers differed from our DFT code's by a mean 0.004 eV (0.6% of their mean size), and by at most 0.03."], "outcome": "In DFT a rough band between a minimum of the reactants and one of the products showed no saddle above both, so the top is the highest minimum on it.", "top_above_the_reactants_eV": {"rev-vdW-DF2": 0.88, "r²SCAN+rVV10": 0.95, "optB88-vdW": 0.7, "RPBE": 0.71, "range": "0.25 eV, 31% of their mean size (0.25 eV without RPBE)"}, "reaction_energy_eV": {"rev-vdW-DF2": 0.37, "r²SCAN+rVV10": 0.37, "optB88-vdW": 0.32, "RPBE": 0.1, "range": "0.27 eV, 93% of their mean size (0.05 eV without RPBE)", "signs": "agree"}, "rates": {"about": "By transition-state theory, at kT/h over the highest in free energy of the top and the two sides, with no tunnelling, diffusion or count of equivalent paths. Where two fragments meet, a constant is per site, and is to be multiplied by both coverages. The adsorbate's atoms vibrate harmonically on a rigid slab, with imaginary modes and those under 50 cm⁻¹ raised to that, which understates the entropy of what is loosely bound.", "°C": [200, 300, 400], "forward": {"rev-vdW-DF2_zero_point_change_to_the_top_eV": -0.03, "rev-vdW-DF2_prefactor_over_the_top_at_300_°C_per_s": "4.2e+14", "log10_rate_constant_per_s": {"rev-vdW-DF2": [5.4, 7.2, 8.4], "r²SCAN+rVV10": [4.7, 6.6, 7.9], "optB88-vdW": [7.3, 8.8, 9.8], "RPBE": [7.2, 8.6, 9.7], "range": [2.6, 2.2, 1.9], "range_without_RPBE": [2.6, 2.2, 1.9]}}, "backward": {"rev-vdW-DF2_zero_point_change_to_the_top_eV": 0.03, "rev-vdW-DF2_prefactor_over_the_top_at_300_°C_per_s": "9.3e+12", "log10_rate_constant_per_s": {"rev-vdW-DF2": [7.1, 8.2, 9.0], "r²SCAN+rVV10": [6.4, 7.6, 8.4], "optB88-vdW": [8.5, 9.3, 9.9], "RPBE": [6.0, 7.3, 8.2], "range": [2.5, 2.0, 1.7], "range_without_RPBE": [2.1, 1.7, 1.5]}}}, "in_rev-vdW-DF2": {"apart": {"cyclo[CH(SiH2)CHCHCHCH]*": "Si to 2 Mo and 2 Si; H to 1 Mo; C to 1 Si (×2)", "(Cp)*": "C to 1 Si (×2)", "SiH2*": "Si to 2 Mo and 2 Si; H to 1 Mo"}, "along_the_path": {"before": {"eV_against_the_top_on_the_structures_mesh": -0.55, "parting_Si1–C4_Å": 1.97, "bonded": "Si to 1 Mo and 1 Si; C to 1 Si (×2)"}, "top": {"eV_against_the_top_on_the_structures_mesh": 0.0, "parting_Si1–C4_Å": 2.9, "bonded": "Si to 1 Mo and 1 Si; C to 1 Si (×2)"}, "after": {"eV_against_the_top_on_the_structures_mesh": 0.0, "parting_Si1–C4_Å": 2.9, "bonded": "Si to 1 Mo and 1 Si; C to 1 Si (×2)"}}, "at_the_top": {"bonds_to_the_slab_Å": {"Si1–Si(s)": [2.38], "Si1–Mo(s)": [2.54], "C6–Si(s)": [2.08], "C8–Si(s)": [2.05]}, "own_bonds_Å": {"Si1–H2": 1.5, "Si1–H3": 1.5, "C4–C6": 1.45, "C6–C8": 1.52, "C8–C10": 1.46, "C4–C12": 1.41, "C10–C12": 1.39}, "bader_charge_e": -0.7, "bader_charges_e": {"Si1": 1.29, "C4": -0.06, "C6": -0.42, "C8": -0.46, "C10": -0.04, "C12": -0.01}, "work_function_eV": {"clean": 5.07, "with_it": 4.25}, "d_band_centre_of_the_bonded_atoms_when_clean_eV": -0.1, "largest_move_of_a_slab_atom_Å": 0.45, "wavenumbers_cm-1": "70 82 100 132 145 215 234 251 289 449 549 571 592 622 732 768 791 803 831 845 900 909 924 989 1044 1057 1085 1199 1218 1310 1395 1438 2075 2100 2971 3009 3104 3112 3129", "structure_Å": "Si1 0.00 0.00 1.21; H2 0.29 -1.33 1.83; H3 -0.41 0.91 2.34; C4 2.61 0.18 2.46; H5 2.02 1.07 2.66; C6 3.65 0.12 1.45; H7 4.29 0.99 1.34; C8 4.32 -1.23 1.65; H9 5.41 -1.25 1.71; C10 3.59 -1.86 2.75; H11 3.79 -2.86 3.11; C12 2.57 -1.02 3.19; H13 1.86 -1.25 3.97; Mo(s) 0.48 0.73 -1.18; Si(s) -1.96 -0.73 0.06; Si(s) 2.82 0.04 -0.46; Si(s) 3.95 -2.43 0.03"}}, "notes": ["Another path has a saddle in rev-vdW-DF2, at +0.23 eV from this top."], "run_times": ["a search for a fragment's poses with the learned potential PET-MAD (73 atoms): 461 s on 16 vCPUs (AMD EPYC).", "a search for a step's saddles with the learned potential PET-MAD (73 atoms): 448 s on 16 vCPUs (AMD EPYC).", "rev-vdW-DF2 search for a saddle and its ends in our DFT code, with the learned potential PET-MAD choosing the steps, 2 runs (73 atoms): 661 to 1,300 s each on 16 vCPUs (AMD EPYC, Intel Xeon).", "rev-vdW-DF2 relaxation of a slab in our DFT code (60 atoms): 35 s on 16 vCPUs (Intel Xeon).", "rev-vdW-DF2 single point on a slab in our DFT code, with a search for lower electronic states, 3 runs (60 to 73 atoms): 21 to 198 s each on 16 vCPUs (AMD EPYC, Intel Xeon).", "r²SCAN+rVV10 single point on a slab in our DFT code, with a search for lower electronic states, 2 runs (60 to 73 atoms): 94 to 110 s each on 16 vCPUs (AMD EPYC, Intel Xeon).", "optB88-vdW single point on a slab in our DFT code, with a search for lower electronic states, 2 runs (60 to 73 atoms): 38 to 41 s each on 16 vCPUs (Intel Xeon).", "RPBE single point on a slab in our DFT code, with a search for lower electronic states, 2 runs (60 to 73 atoms): 33 to 49 s each on 16 vCPUs (Intel Xeon).", "searches for saddles and their ends with a learned potential, and not DFT (73 atoms): 39 s on one shared H100.", "rev-vdW-DF2 force constants of an adsorbate by finite differences in our DFT code, 3 runs (73 atoms): 278 to 808 s each on 16 vCPUs (AMD EPYC, Intel Xeon)."]}